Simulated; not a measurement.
{"formula": "MnH2P3O10·2H2O", "space_group": "P2/c", "property": "magnetic ground state among collinear orders", "method": {"name": "r²SCAN+U+rVV10 (U = 1.7 eV on Mn)", "program": "dft", "known_error": "On oxides and halides with a U in our tests, it told rightly whether a magnet has a net moment or is an antiferromagnet in 158 of 184, missed measured ordered moments by 0.3 μB on average, and gave an order to 10 of 11 that really have none. Its competing phases and elements may have used one too. Put on one zero, their energies agreed within 0.13 meV per atom in nine of ten, but about one magnetic run in fifty ended in another state."}, "notes": ["The moments are spins alone, and a site's is that within a sphere whose radius is about 0.4 of its atom's shortest bond.", "A label such as O1 counts that element's sites, in the structure's order.", "In our tests on oxides, the gap in r²SCAN with a U missed measured ones by 0.5 eV on average, and was about as often too wide as too narrow."], "caution": "Some of these results are doubtful; see the notes after them.", "values": {"magnetic_order": "antiferromagnetic", "kind_of_order_is_decided_in_this_method": true, "net_moment_μB_per_formula_unit": 0.0, "site_moments_μB": {"Mn": [3.35, -3.35], "O1": [0.03, -0.03]}, "list_of_orders": [{"order": "the ground state's order (spins opposed in none of the Mn–Mn pairs at 4.88 Å, all at 6.15 Å and none at 7.71 Å)", "energy_meV_per_magnetic_atom": -0.7}, {"order": "spins opposed in none of the Mn–Mn pairs at 4.88 Å, all at 6.15 Å and all at 7.71 Å", "energy_meV_per_magnetic_atom": -0.7}, {"order": "spins opposed in none of the Mn–Mn pairs at 4.88 Å, half at 6.15 Å and all at 7.71 Å", "energy_meV_per_magnetic_atom": -0.3}, {"order": "spins opposed in none of the Mn–Mn pairs at 4.88 Å, half at 6.15 Å and none at 7.71 Å", "energy_meV_per_magnetic_atom": -0.3}, {"order": "parallel spins", "energy_meV_per_magnetic_atom": 0}, {"order": "spins opposed in all of the Mn–Mn pairs at 4.88 Å, all at 6.15 Å and all at 7.71 Å", "energy_meV_per_magnetic_atom": 1.6}]}, "structure": {"cell": {"a": 7.705, "b": 4.883, "c": 12.298, "beta": 97.25}, "sites": [["Mn", "2a", 0, 0, 0], ["H", "4g", 0.2926, 0.0704, 0.3562], ["H", "4g", 0.4989, 0.3705, 0.1376], ["H", "4g", 0.5181, 0.0492, 0.639], ["P", "2e", 0, 0.7529, 0.25], ["P", "4g", 0.2246, 0.4915, 0.0996], ["O", "4g", 0.0876, 0.0921, 0.846], ["O", "4g", 0.1406, 0.4512, 0.7104], ["O", "4g", 0.1439, 0.3207, 0.5097], ["O", "4g", 0.1986, 0.19, 0.0748], ["O", "4g", 0.4215, 0.45, 0.6275], ["O", "4g", 0.4131, 0.116, 0.3471]], "relaxed_in": "r²SCAN+U+rVV10 (U = 1.7 eV on Mn)", "starting_structure": "a calculated one from the Materials Project"}, "ground_state": {"method": "r²SCAN+U+rVV10", "program": "dft", "energy_above_hull_meV_per_atom": 20}, "notes_on_the_results": {"notes": ["By their coarse meshes of k-points, the list's energies can be several meV off.", "Spins are parallel out to 4.88 Å, and opposed in all of the Mn–Mn pairs at 6.15 Å and in none at 7.71 Å. The spins form alternating (001) layers, 6.1 Å apart.", "This is the lowest state found from 12 collinear starts. The list's distances and energies, per Mn, are from rougher runs with fewer k-points, on the structure relaxed from parallel spins. With the full k-points, and relaxed only where that promised a gain, this state lies 0.7 meV per Mn below parallel spins. Relaxing this order promised next to no gain, so its structure is the one to which the parallel start relaxed. The list leaves out further states, from 0.0 up.", "The electrons with a U may settle in several states, and this is the lowest that a search found in this cell."]}}